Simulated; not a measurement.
{"formula": "RbK2YV2O8", "space_group": "P-3m1", "property": "relaxed structure and formation energy", "method": {"name": "r²SCAN", "program": "dft", "known_error": "On oxides and halides in our tests, it missed measured formation enthalpies by 0.07 eV per atom and volumes by 1% on average. Its competing phases and elements may have used any of our builds. Put on one zero, their energies agreed within 0.13 meV per atom in nine of ten, but about one magnetic run in fifty ended in another state."}, "notes": ["A learned potential took the relaxation's first steps, and DFT finished it. No distortion of lower symmetry was looked for, except any that an order of spins or orbitals brings, so the crystal may be unstable against one.", "The hull is built from a list of measured and predicted phases of these elements, in the same method. Most of those were relaxed by a learned potential and then loosely by DFT, which in a few left the potential's cell as it was.", "In our tests the cohesive energies of 22 transition metals missed by 0.4 eV per atom on average, and a compound carries its elements' errors in proportion.", "A label such as O1 counts that element's sites, in the structure's order.", "Our list of phases has no other structure of this formula, so none was compared.", "The relaxed crystal is itself among the listed phases, one from the Materials Project.", "In a chromate or an alkali metal's vanadate, the gap in r²SCAN can be too wide, as four were by 15 to 23% in our tests."], "values": {"formation_energy_eV_per_atom": -2.808, "energy_above_hull_meV_per_atom": 0, "cohesive_energy_eV_per_atom": 5.57, "band_gap_eV": 3.8, "gap_is_direct": false, "least_direct_gap_eV": 3.92, "density_g_per_cm3": 3.44, "volume_Å3_per_atom": 16.64, "magnetic_order": "none", "dimensions_of_bonding": 3, "is_polar": false, "nearest_neighbours_Å": {"V–O": 1.65, "Y–O": 2.24, "K–O": 2.59, "Rb–O": 3.07}, "neighbours": {"Rb": "12 O (6 at 3.07 and 6 at 3.44 Å)", "K": "10 O (1 at 2.59, 6 at 2.97 and 3 at 3.22 Å)", "Y": "6 O at 2.24 Å [YO₆ octahedron]", "V": "4 O (1 at 1.65 and 3 at 1.73 Å) [VO₄ tetrahedron]", "O1": "1 V at 1.65 Å, 1 K at 2.59 Å and 3 Rb at 3.44 Å", "O2": "1 V at 1.73 Å, 1 Y at 2.24 Å, 3 K (2 at 2.97 and 1 at 3.22 Å) and 1 Rb at 3.07 Å"}, "shortest_distances_of_other_pairs_Å": {"K–V": 3.39, "K–Y": 3.72, "Rb–Y": 3.81, "Rb–V": 3.9, "Y–V": 3.94}, "lowest_mixture_of_other_formulas": [{"formula": "K3YV2O8", "space_group": "P2_1/m", "share_of_atoms": 0.667, "formation_energy_eV_per_atom": -2.805, "structure_is_by_analogy": true}, {"formula": "Rb3YV2O8", "space_group": "P-3m1", "share_of_atoms": 0.333, "formation_energy_eV_per_atom": -2.796, "structure_is_from": "the Materials Project"}], "energy_above_that_mixture_meV_per_atom": -6}, "structure": {"cell": {"a": 5.938, "c": 7.629}, "sites": [["Rb", "1a", 0, 0, 0], ["K", "2d", "1/3", "2/3", 0.3109], ["Y", "1b", 0, 0, 0.5], ["V", "2d", "1/3", "2/3", 0.755], ["O", "2d", "1/3", "2/3", 0.971], ["O", "6i", 0.1756, 0.8244, 0.6748]], "relaxed_in": "r²SCAN", "before_relaxation": {"source": "a calculated one from the Materials Project", "space_group": "P-3m1", "cell": {"a": 6.041, "c": 7.855}, "sites": [["Rb", "1a", 0, 0, 0], ["K", "2d", "1/3", "2/3", 0.298], ["Y", "1b", 0, 0, 0.5], ["V", "2d", "1/3", "2/3", 0.7473], ["O", "2d", "1/3", "2/3", 0.9615], ["O", "6i", 0.1745, 0.8255, 0.6709]]}}, "notes_on_the_results": {"notes": ["Through its 6 O, Y shares corners with 6 V. Through its 4 O, V shares corners with 3 Y. That count leaves out Rb and K.", "The formation energy is relative to bcc Rb, bcc K, hcp Y (ferromagnetic in r²SCAN, unlike the real metal; the moments lower that metal by about 40 meV per Y atom), bcc V and O₂ molecules.", "No moments survive from a start with parallel spins.", "The band gap is indirect, from M to Γ. The least direct gap lies at a point near k = (0.06, 0, 0.11). Here k is in the reciprocal axes of the conventional cell."]}, "run_times": {"relaxation_and_ground_state": ["r²SCAN single point, 2 runs (14 atoms): 12 s (36 k-points, spin-polarised) and 20 s (240 k-points) on 4 vCPUs (Intel Xeon).", "r²SCAN relaxation (14 atoms, 36 k-points, 6 steps): 15 s on 4 vCPUs (Intel Xeon).", "r²SCAN single point with band energies, 2 runs (14 atoms, 48 k-points): 15 s (bands at 38 k-points) and 15 s (bands at 25 k-points) on 4 vCPUs (Intel Xeon).", "Together these used 5.1 vCPU-minutes."]}}